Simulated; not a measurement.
{"formula": "Tm2Ni21B6", "space_group": "Fm-3m", "property": "electric field gradients and quadrupole couplings", "method": {"name": "r²SCAN", "program": "our DFT code", "known_error": "In our tests on 74 crystals, none a known magnet or with a U, 83 quadrupole couplings lay typically 10% from the measured ones, but small ones can be far off, and in four salts with nearly degenerate d orbitals Fe's Mössbauer splittings were mostly 1.6 to 3 times too large."}, "notes": ["The gradients are for atoms at rest. Vzz is the tensor's principal value of largest size. A coupling is the size of eQVzz/h, for the isotope's tabulated quadrupole moment Q (Stone, IAEA, INDC(NDS)-0833, 2021). A site's number counts its element's sites in the structure's order.", "The gradients are those of the magnetic state, whose order, uneven filling of the orbitals or slight distortion can give a site a gradient or an asymmetry that the structure's symmetry forbids. Where it makes a site's atoms differ, the largest is given. An NQR line leaves out the hyperfine field of that order, which would split it.", "In our tests on five metals of lanthanides with 4f in the core, each relaxed in both codes, our DFT code's and VASP's gradients at atoms other than the lanthanide and Pt differed by up to a quarter, and small ones and their asymmetries by more.", "Any hyperfine field from the 4f moments of Tm is left out.", "The remaining notes are on the crystal's structure and ground state.", "Tm is calculated as trivalent, with its 4f electrons held in the core, so their moment and levels are left out. Its PAW file is pslibrary's, regenerated with an added f projector that was set by agreement with VASP."], "caution": "Some of these results are doubtful; see the notes after them.", "structure": {"cell": {"a": 10.541}, "sites": [["Tm", "8c", 0.25, 0.25, 0.25], ["Ni", "4a", 0, 0, 0], ["Ni", "32f", 0.3873, 0.3873, 0.3873], ["Ni", "48h", 0, 0.1685, 0.1685], ["B", "24e", 0.2705, 0, 0]], "relaxed_in": "r²SCAN", "starting_structure": "a measured one from the Crystallography Open Database"}, "values": {"sites": {"Tm": {"Vzz_1e21_V_per_m2": 0.0}, "Ni1": {"Vzz_1e21_V_per_m2": 0.0}, "Ni2": {"Vzz_1e21_V_per_m2": 2.36, "asymmetry": 0.0, "isotope": "61Ni", "quadrupole_coupling_size_MHz": 9.24, "highest_NQR_line_MHz": 4.62}, "Ni3": {"Vzz_1e21_V_per_m2": 1.43, "asymmetry": 0.71, "isotope": "61Ni", "quadrupole_coupling_size_MHz": 5.6, "highest_NQR_line_MHz": 3.02}, "B": {"Vzz_1e21_V_per_m2": 0.22, "asymmetry": 0.0, "Vzz_axis": "along ⟨100⟩", "isotope": "11B", "quadrupole_coupling_size_MHz": 0.211, "highest_NQR_line_MHz": 0.106}}}, "ground_state": {"method": "r²SCAN", "program": "our DFT code", "energy_above_hull_meV_per_atom": 0, "magnetic_order_without_4f_moments": "ferromagnetic"}, "notes_on_the_results": {"notes": ["Among the atoms of B, Vzz lies along 3 different directions.", "By Löwdin's projections, B's p orbital along the axis of Vzz holds 0.96 electrons, and the two across it 0.98 each on average. These counts move charge from anions to cations, so they compare only between sites with like neighbours, and to about 0.03 electron. In our tests an imbalance of under 0.2 electron followed the gradient poorly.", "The gradient at Ni2 and Ni3 is less sure than the known error says. In our repeats of gradients over 0.3 × 10²¹ V/m² that passed our other checks, our DFT code's and VASP's sizes differed by over a quarter at 17 of 48 sites of Ni and 12 of 44 of Ir, against 4% of all others.", "At Ni2 and Ni3, a coarser mesh of k-points may change the gradient by up to a quarter, or by 0.04 × 10²¹ V/m² where it is small.", "The remaining notes are on the crystal's structure and ground state.", "DFT often gives a metal weak moments, outside its 4f shells, that the real one lacks, so this one's may not be real. In the real crystal, ordered 4f spins can induce such weak moments, and set their order."]}, "run_times": {"this_property": ["Our DFT code, r²SCAN single point with electric field gradients, 2 runs (29 atoms, spin-polarised): 66 s (6×6×6 k-mesh) and 89 s (7×7×7 k-mesh) on 16 vCPUs (Intel Xeon).", "Our DFT code, r²SCAN single point (29 atoms, 8×8×8 k-mesh, spin-polarised): 78 s on 16 vCPUs (AMD EPYC).", "Together these used 62 vCPU-minutes."]}}